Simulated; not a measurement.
{"formula": "Sr2FeGeO6", "space_group": "Fm-3m", "property": "magnetocrystalline anisotropy and orbital moments", "method": {"name": "r²SCAN with spin–orbit coupling, by second variation with a local stand-in for r²SCAN's exchange–correlation kernel in the spins' response", "program": "dft", "known_error": "On 20 ferromagnetic metals in our tests, given their measured structures and orders, it had the measured easy direction for 15 and the anisotropy constant within a factor of two for 10, but another order can reverse its sign."}, "notes": ["The finest k-mesh has 343 points, with 73 empty bands and a smearing of 0.1 eV.", "By its cubic symmetry the crystal has no anisotropy of second order.", "The remaining notes are on the crystal's structure and ground state.", "r²SCAN+U can choose the wrong magnetic order, or give one to a crystal that really has none."], "caution": "The crystal's structure or ground state is in some doubt; see the notes after the results.", "values": {"anisotropy_constant_MJ_per_m3": null}, "structure": {"cell": {"a": 7.683}, "sites": [["Sr", "8c", 0.25, 0.25, 0.25], ["Fe", "4a", 0, 0, 0], ["Ge", "4b", 0.5, 0.5, 0.5], ["O", "24e", 0.2535, 0, 0]], "relaxed_in": "r²SCAN+U (U = 2.5 eV on Fe)", "starting_structure": "a calculated one from the Alexandria database"}, "ground_state": {"method": "r²SCAN+U", "program": "dft", "energy_above_hull_meV_per_atom": 67, "magnetic_order": "ferromagnetic"}, "notes_on_the_results": {"notes": ["None of the figures below is given as a value, since it is an oxide or a halide that comes out as a metal, which is often false and then spoils the anisotropy.", "Spin–orbit coupling is added to the collinear state by second variation. In r²SCAN the spin moments within atomic spheres are Fe 3.31, O 0.06 μB. This calculation leaves out the U, so its moments and gap differ from the ground state's. The net spin moment gives μ₀M = 0.41 T.", "Orbital moments within atomic spheres, in second variation, with the spins along a, and positive where parallel to the atom's spin: Fe 0.008 μB.", "The remaining notes are on the crystal's structure and ground state.", "The crystal comes out as a metal with its U, which suits insulators: a U favours moments, and an order of charges or orbitals that would open a gap can be missed."]}, "run_times": {"this_property": ["r²SCAN single point with force-theorem magnetic anisotropy (10 atoms, 7×7×7 k-mesh, spin-polarised): 23 s on 4 vCPUs (Intel Xeon)."]}}